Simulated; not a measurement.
{"formula": "Rb2AgAs3Se6", "space_group": "P2_1/c", "property": "point defect", "of": {"defect": "N on Se's site", "site": ["Se", "4e", 0.2241, 0.1051, 0.9182]}, "method": {"name": "DD-RSH-CAM supercell at one k-point, with the atoms held where r²SCAN+rVV10 left them after a search in PBEsol, and corrected for its size", "program": "VASP 6.6.1, with our DFT code for the band gap and the permittivities, and pydefect 0.10.1 for the correction", "known_error": "Four deep acceptors' levels were 0.4 to 1.2 eV deeper than measured."}, "notes": ["Only the nearest neighbours are listed, so longer bonds may be left out.", "The remaining notes are on the crystal's structure and ground state.", "r²SCAN+rVV10 puts Cu's and Ag's filled d levels too high, so such a compound's gap is typically 0.6 to 1.1 eV too narrow, and can close."], "caution": "Some of these results are doubtful; see the notes after them.", "values": {"host_band_gap_eV": 2.63, "stable_charges": [0, -1], "further_charges_may_be_stable": true, "transition_levels": [{"charges": "0/-1", "above_valence_band_eV": 0.83, "below_conduction_band_eV": 1.8}]}, "structure": {"cell": {"a": 12.712, "b": 7.702, "c": 18.233, "beta": 128.44}, "sites": [["Rb", "4e", 0.0799, 0.1105, 0.2328], ["Rb", "4e", 0.2763, 0.6299, 0.6104], ["Ag", "4e", 0.0285, 0.0057, 0.425], ["As", "4e", 0.2811, 0.0905, 0.6541], ["As", "4e", 0.3399, 0.5442, 0.3684], ["As", "4e", 0.3898, 0.1613, 0.5065], ["Se", "4e", 0.0858, 0.2358, 0.0505], ["Se", "4e", 0.1578, 0.6783, 0.231], ["Se", "4e", 0.2241, 0.1051, 0.9182], ["Se", "4e", 0.2531, 0.5832, 0.9567], ["Se", "4e", 0.3855, 0.2113, 0.8086], ["Se", "4e", 0.4567, 0.2354, 0.6606]], "relaxed_in": "r²SCAN+rVV10", "starting_structure": "a measured one from the Crystallography Open Database"}, "ground_state": {"method": "r²SCAN+rVV10", "program": "our DFT code", "energy_above_hull_meV_per_atom": 0, "magnetic_order": "none"}, "notes_on_the_results": {"notes": ["Charges from +1 to −1 were calculated, in a supercell of 96 atoms whose images lie 14.9 Å apart. There, at one mean-value k-point, away from Γ, VASP relaxed ten defect structures with PBEsol, and then, with r²SCAN+rVV10, the best at each charge that the defect held. A relaxation stops, often at its first step in the second functional, once it is predicted to gain under 4 meV more in the first or 8 meV in the second, and that gain is counted. One that runs out of steps may have up to 50 meV left. The size correction (after Kumagai and Oba) uses a static permittivity of 8.1 to 10.9 by axis. Of three sites it is on the one that is lowest at a charge of −1, by 0.75 and 0.96 eV in PBEsol. Its other charges were started only there, and on another site its levels may differ. Of the six sites that Se has, only three were calculated.", "VASP then ran DD-RSH-CAM on three of the defect's structures and on the perfect cell, with the atoms held. Those are the states that were stable in r²SCAN or might become so, and the hybrid hasn't tested any other charge. The valence-band top is the perfect cell's highest level, moved by r²SCAN's step from its k-point to the true top, and the gap of 2.6 eV is DD-RSH-CAM's by our DFT code. DD-RSH-CAM's share of exact exchange falls from 100% at short range to 16% at long range, which is the inverse of the crystal's electronic permittivity, and is half way between at 0.4 Å.", "A charge of +1 isn't counted, since its last carriers may belong to the host, and stay near the defect only in so small a cell. But it may be a real state of the defect.", "As the Fermi level rises through the gap, the defect's charge seems to go from +1 to 0, then −1. (+1/0) isn't settled, and came out 0.06 eV above the valence-band top and 2.57 eV below the conduction-band bottom. (0/−1) lies 0.83 eV above the valence-band top and 1.80 eV below the conduction-band bottom.", "Counting from the valence-band top, the study from r²SCAN+rVV10's energies, in HSE06's gap of 2.1 eV, has (0/−1) at 0.59 eV. That puts (0/−1) 1.55 eV below HSE06's conduction-band bottom. Not all of that study's levels are settled.", "At a charge of −1, it has 2 As at 1.83 Å and 2 Rb at 3.00 to 3.49 Å, where Se had 2 As at 2.45 Å and 2 Rb at 3.46 Å, and lies 0.5 Å off the site. At a charge of 0, with one unpaired electron and 47% of the atoms' spin on one N, it has 2 As at 1.82 to 1.85 Å and 2 Rb at 3.05 to 3.57 Å, where Se had 2 As at 2.45 Å and 2 Rb at 3.46 Å, and lies 0.5 Å off the site. At a charge of +1, it has 2 As at 1.81 to 1.85 Å and 2 Rb at 3.12 to 3.60 Å, where Se had 2 As at 2.45 Å and 2 Rb at 3.46 Å, and lies 0.5 Å off the site.", "At a charge of +1, DD-RSH-CAM leaves a force of 1.0 eV/Å, net of any in the perfect cell, on an atom, so that state might gain up to some tenths of an eV by relaxing."]}, "run_times": {"this_property": ["Our DFT code, r²SCAN DFPT permittivity and Born charges with their ground state (48 atoms, 12 k-points, further k-points of its own for the field's response): 3.3 min on 16 vCPUs (Intel Xeon).", "Our DFT code, RPA@r²SCAN dielectric matrix at one q-point with its ground state (48 atoms, 1 k-point, 5,833 empty bands, 100 eV screening cutoff): 20 min on 16 vCPUs (Intel Xeon).", "Our DFT code, DD-RSH-CAM single point (48 atoms, 4 k-points): 32 min on 32 vCPUs (Intel Xeon).", "Our DFT code, DD-RSH-CAM's screened stand-in single point with band energies (48 atoms, 4 k-points, bands at 3 k-points): 2.8 h on 32 vCPUs (Intel Xeon).", "Our DFT code, r²SCAN single point, 2 runs (48 atoms): 16 s (12 k-points) and 36 s (32 k-points) on 16 vCPUs (Intel Xeon).", "Our DFT code, r²SCAN single point with band energies, 4 runs (48 atoms): from 36 s (18 k-points, bands at 4 k-points) to 1.9 min (12 k-points, bands at 43 k-points) on 16 vCPUs, summing to 4.4 min.", "Our DFT code, HSE06 single point with band energies (48 atoms, 4 k-points, bands at 3 k-points): 3.0 h on 32 vCPUs (Intel Xeon).", "Our DFT code, r²SCAN DFPT Γ-point phonons, permittivity and Born charges with their ground state (48 atoms, 12 k-points, further k-points of its own for the field's response): 9.8 min on 16 vCPUs (Intel Xeon).", "pydefect, finite-size charge corrections, 21 runs: 2 to 4 s each on 4 vCPUs, summing to 49 s.", "Its runs, timed or not, include those on the perfect crystal, and the semilocal search for the defect's structures."]}}